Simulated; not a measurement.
{"formula": "Th3NpN6", "space_group": "R-3", "property": "orbital make-up of the electronic states", "method": {"name": "r²SCAN, with Löwdin's projections of the states", "program": "our DFT code", "known_error": "In our tests on 61 crystals, our DFT code and VASP agreed within 0.05 eV on a centre and 1 point on a share nine times in ten, but another choice of orbitals often changes a share by 10 to 60% of itself, and typically moves a centre by 0.1 eV, or by 0.3 for an early metal's d and 0.7 for a metal's p."}, "notes": ["Our DFT code projects the states on free atoms' orbitals, made orthogonal by Löwdin's method, and our own script averages over energy, so counts and shares are approximate.", "A shell's centre is the mean energy of the middle 80% of its filled states, over all its element's atoms, and its marks are the means around their 10% and 90% points. Its count includes its share of the bonds, so a formally empty shell has one too.", "What a shell has below the lowest energy that is counted, as in the 2s bands of N, O and F, is left out, so its count can be short.", "Energies are from the valence-band top, and states are counted down to −12 eV. A shell may have gaps between its marks, so its centre is a mean and needn't be a level. Weight in a distant band can pull a mark far out, and the centre too.", "In reality the 5f states of Np are much changed by spin–orbit coupling and by correlation, which are left out, so their figures are only a rough guide.", "The shares of the highest filled and the lowest empty state are means over any states that are degenerate with them. Those within 0.3 eV can differ, since a flatter band nearby can outweigh that state.", "In reality the 5f states of Th and Np are much changed by spin–orbit coupling and by correlation, which are left out, so their figures are only a rough guide.", "The rest of the states lies in shells that aren't named, such as most elements' outer s, or in no orbital, as between the atoms. Most metals' empty p shells aren't projected on, so their neighbours' counts and shares take in part of that weight.", "The d shells of Th and Np are wide enough to take in part of the neighbours' states, so their weight in the filled states can be too high.", "The f shell of Th is empty in the free atom, so its count is mixed in from other states, and its weight in the filled states depends much on the projection.", "r²SCAN puts the empty f levels of Th too low, so their share of the lowest empty states can be too high.", "These states are calculated without spin–orbit coupling, which would split Th 5f and Th 6d.", "The remaining notes are on the crystal's structure and ground state.", "A partly filled 5f shell has several states in r²SCAN, and a calculation can end in one that is up to 0.1 eV per atom above the lowest, with another gap and another ranking of the magnetic orders.", "The ground state's moments on neptunium are the spins alone, without the orbital moments that spin–orbit coupling brings. The real moments on neptunium, and their order, may be quite different, or they may vanish.", "r²SCAN puts the filled 5f levels of neptunium too high and the empty ones too low, so the real gap may be much wider than r²SCAN's.", "With spin–orbit coupling a gap in r²SCAN is usually too narrow, so it needn't be nearer the real one than the gap without.", "r²SCAN can choose the wrong magnetic order, or give one to a crystal that really has none."], "caution": "The crystal's structure or ground state is in some doubt; see the notes after the results.", "structure": {"cell": {"a": 10.056, "c": 11.686}, "sites": [["Th", "18f", 0.0377, 0.2661, 0.2103], ["Np", "3a", 0, 0, 0], ["Np", "3b", 0, 0, 0.5], ["N", "18f", 0.026, 0.179, 0.8813], ["N", "18f", 0.0332, 0.2062, 0.4092]], "relaxed_in": "r²SCAN", "starting_structure": "a calculated one from the Alexandria database"}, "values": {"filled_shells": {"Th 6d": {"electrons_per_atom": 1.8, "centre_eV": -2.41, "lower_mark_eV": -7.1, "upper_mark_eV": -1.0}, "Th 5f": {"electrons_per_atom": 0.6, "centre_eV": -1.48, "lower_mark_eV": -4.8, "upper_mark_eV": -0.4}, "Np 6d": {"electrons_per_atom": 1.9, "centre_eV": -2.78, "lower_mark_eV": -5.9, "upper_mark_eV": -1.5}, "Np 5f": {"electrons_per_atom": 3.8, "centre_eV": -1.03, "lower_mark_eV": -2.5, "upper_mark_eV": 0.0}, "N 2p": {"electrons_per_atom": 3.8, "centre_eV": -1.84, "lower_mark_eV": -3.3, "upper_mark_eV": -0.5}}, "shares_within_0.3_eV_of_the_valence_band_top_percent": {"Np 5f": 46, "N 2p": 40, "Th 5f": 7, "Th 6d": 2, "the rest": 4}, "shares_within_0.3_eV_of_the_conduction_band_bottom_percent": {"Np 5f": 70, "N 2p": 10, "Th 6d": 9, "Th 5f": 8, "the rest": 3}, "shares_of_the_highest_filled_state_percent": {"Np 5f": 86, "N 2p": 9, "Th 6d": 2, "Th 5f": 1, "the rest": 2}, "shares_of_the_lowest_empty_state_percent": {"Np 5f": 57, "Th 6d": 32, "N 2p": 5, "Th 5f": 4, "the rest": 2}}, "ground_state": {"method": "r²SCAN", "program": "our DFT code", "energy_above_hull_meV_per_atom": 0, "magnetic_order": "ferrimagnetic", "kind_of_order_is_decided_in_this_method": false}, "notes_on_the_results": {"notes": ["The remaining notes are on the crystal's structure and ground state.", "The magnetic order is undecided, since the lowest states are too close to rank with confidence."]}, "run_times": {"this_property": ["Our DFT code, r²SCAN single point with density of states (20 atoms, 4×4×4 k-mesh, 8×8×8 k-mesh for the density of states, spin-polarised): 73 s on 16 vCPUs (AMD EPYC)."]}}